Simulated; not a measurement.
{"formula": "TiTaO4", "space_group": "Cmm2", "property": "magnetic ground state among collinear orders", "method": {"name": "r²SCAN+U (U = 1.4 eV on Ti)", "program": "dft", "known_error": "On oxides and halides with a U in our tests, it told rightly whether a magnet has a net moment or is an antiferromagnet in 158 of 184, missed measured ordered moments by 0.3 μB on average, and gave an order to 10 of 11 that really have none. Its competing phases and elements may have used one too. Put on one zero, their energies agreed within 0.13 meV per atom in nine of ten, but about one magnetic run in fifty ended in another state."}, "notes": ["The moments are spins alone, and a site's is that within a sphere whose radius is about 0.4 of its atom's shortest bond.", "A label such as Ti1 counts that element's sites, in the structure's order.", "The values with spin–orbit coupling rest on a further run, with no atom moved and the spins started along c. All the others leave it out.", "A U can give moments to a compound with one d electron that really has none, as it does the metal SrVO₃, and VO₂, whose ions really pair."], "caution": "Some of these results are doubtful; see the notes after them.", "structure": {"cell": {"a": 6.649, "b": 6.706, "c": 9.225}, "sites": [["Ti", "2a", 0, 0, 0], ["Ti", "2a", 0, 0, 0.3238], ["Ti", "2b", 0, 0.5, 0.4941], ["Ta", "2a", 0, 0, 0.6552], ["Ta", "2b", 0, 0.5, 0.1708], ["Ta", "2b", 0, 0.5, 0.8311], ["O", "4d", 0.1999, 0, 0.8224], ["O", "4d", 0.2003, 0, 0.5033], ["O", "4d", 0.2051, 0, 0.1549], ["O", "4e", 0, 0.2991, 0.3221], ["O", "4e", 0, 0.2977, 0.6703], ["O", "4e", 0, 0.3103, 0.9923]], "relaxed_in": "r²SCAN+U (U = 1.4 eV on Ti)", "starting_structure": "a guess, made by putting other elements into another crystal's structure, and relaxing or resizing it with learned potentials"}, "values": {"magnetic_order": "antiferromagnetic", "kind_of_order_is_decided_in_this_method": false, "net_moment_μB_per_formula_unit": 0.0, "site_moments_μB": {"Ti1": [0.68, -0.68], "Ti2": [0.67, -0.67], "Ti3": [0.66, -0.66]}, "with_spin_orbit": {"sizes_of_spin_moments_μB": {"Ti": 0.67}}, "without_it_on_the_same_k_points": {"sizes_of_spin_moments_μB": {"Ti": 0.67}}, "list_of_orders": [{"order": "the ground state's order (spins opposed in none of the Ti1–Ti2 pairs at 2.99 Å, half of the Ti2–Ti3 pairs at 3.68 Å, half at 3.70 Å, half of the Ti1–Ti3 pairs at 5.73 Å and all of the Ti1–Ti2 pairs at 6.24 Å)", "energy_meV_per_magnetic_atom": -0.5}, {"order": "spins opposed in none of the Ti1–Ti2 pairs at 2.99 Å, half of the Ti2–Ti3 pairs at 3.68 Å, half at 3.70 Å, half of the Ti1–Ti3 pairs at 5.73 Å and none of the Ti1–Ti2 pairs at 6.24 Å", "energy_meV_per_magnetic_atom": -0.4}, {"order": "spins opposed in none of the Ti1–Ti2 pairs at 2.99 Å, none of the Ti2–Ti3 pairs at 3.68 Å, none at 3.70 Å, all of the Ti1–Ti3 pairs at 5.73 Å and all of the Ti1–Ti2 pairs at 6.24 Å", "energy_meV_per_magnetic_atom": -0.1}, {"order": "parallel spins", "energy_meV_per_magnetic_atom": 0}, {"order": "spins opposed in all of the Ti1–Ti2 pairs at 2.99 Å, half of the Ti2–Ti3 pairs at 3.68 Å, half at 3.70 Å, half of the Ti1–Ti3 pairs at 5.73 Å and none of the Ti1–Ti2 pairs at 6.24 Å", "energy_meV_per_magnetic_atom": 4.1}]}, "ground_state": {"method": "r²SCAN+U", "program": "dft", "energy_above_hull_meV_per_atom": 9}, "notes_on_the_results": {"notes": ["By their coarse meshes of k-points, the list's energies can be several meV off.", "The crystal lies 9 meV per atom above another structure of this formula, one from the Materials Project in space group I4_1md.", "The magnetic order is undecided, since the lowest states are too close to rank with confidence. One of them has a net moment of 1.0 μB per formula unit, and the values are for another. Spins are parallel out to 2.99 Å, and opposed in half of the Ti2–Ti3 pairs at 3.68 Å and in half at 3.70 Å. The spins form (111) layers 1.4 to 2.8 Å apart, two up and two down.", "This is the lowest state found from 21 collinear starts. The list's distances and energies, per Ti, are from rougher runs with fewer k-points, on the structure relaxed from parallel spins. With the full k-points, and relaxed only where that promised a gain, this state lies 0.5 meV per Ti below parallel spins. Relaxing this order promised next to no gain, so its structure is the one to which the parallel start relaxed. The gap depends on the order: in r²SCAN+U and on the same k-points, another state, with a net moment of 1.0 μB per formula unit, has a gap that is 0.29 eV narrower. The list leaves out further states, from +3.7 up.", "The electrons with a U may settle in several states, and this is the lowest that a search found in this cell."]}}